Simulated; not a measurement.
{"formula": "CaCdMnF6", "space_group": "P4_2nm", "property": "Bader charges", "method": {"name": "r²SCAN+U (U = 1.7 eV on Mn), with Bader's analysis of the density", "program": "our DFT code", "known_error": "In our tests on over 100 crystals, our DFT code's and VASP's mean charges of an element differed by 0.01 e in the median, and by about 0.3 e at most, in perchlorates, where our DFT code's match a calculation with all the electrons."}, "notes": ["A Bader charge is not an oxidation state: in a salt it's usually smaller, and in an alloy it also counts how the atoms share the space.", "Our own script averages the atoms' charges, and gives any maximum of the density on a bond between two like atoms of a non-metal or metalloid to those atoms.", "The remaining notes are on the crystal's structure and ground state.", "In our tests on five chlorides and bromides, the gap in r²SCAN with a U was up to 1.5 eV too narrow. We have tested no fluoride, whose gap may be several eV too narrow.", "r²SCAN+U can choose the wrong magnetic order, or give one to a crystal that really has none."], "caution": "The crystal's structure or ground state is in some doubt; see the notes after the results.", "values": {"mean_charges_e": {"Ca": 1.69, "Cd": 1.51, "Mn": 1.66, "F": -0.81}, "mean_basin_volumes_Å3": {"Ca": 11.8, "Cd": 14.6, "Mn": 10.3, "F": 16.0}}, "structure": {"cell": {"a": 5.056, "c": 10.37}, "sites": [["Ca", "2a", 0, 0, 0], ["Cd", "2a", 0, 0, 0.3321], ["Mn", "2a", 0, 0, 0.6662], ["F", "4c", 0.188, 0.188, 0.506], ["F", "4c", 0.1906, 0.1906, 0.8254], ["F", "4c", 0.204, 0.204, 0.167]], "relaxed_in": "r²SCAN+U (U = 1.7 eV on Mn)", "starting_structure": "a calculated one from the Alexandria database"}, "ground_state": {"method": "r²SCAN+U", "program": "our DFT code", "energy_above_hull_meV_per_atom": 47, "magnetic_order": "ferromagnetic", "kind_of_order_is_decided_in_this_method": false}, "notes_on_the_results": {"notes": ["The remaining notes are on the crystal's structure and ground state.", "The magnetic order is undecided, since the lowest states are too close to rank with confidence.", "The gap depends on the order: in r²SCAN+U and on the same k-points, another state, with opposed spins and no net moment, has a gap that is 0.20 eV wider."]}, "run_times": {"this_property": ["Our DFT code, r²SCAN+U single point with Bader charges (18 atoms, 144 k-points, spin-polarised): 2.2 min on 4 vCPUs (Intel Xeon)."]}}